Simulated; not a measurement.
{"formula": "NaYbSe2", "space_group": "R-3m", "property": "plasma frequency and Fermi velocity", "method": {"name": "r²SCAN", "program": "The DFT code and BoltzTraP2 26.3.1", "known_error": "In our tests on 28 metals, its plasma frequencies missed the measured ones by 13% in the median and were mostly too high, most of all in the magnets Fe and FeSn, at 1.7 and 2.6 times the measured."}, "notes": ["BoltzTraP2 interpolated the bands from 791 irreducible k-points. The sums over the Fermi surface are at 300 K, without spin–orbit coupling, averaged over magnetic domains. The plasma frequency is Drude's, unscreened. All electrons are taken to have one mean free path λ, which isn't calculated. Correlations that make electrons heavier are left out.", "These are the figures of the magnetic order that is given, and can change much with that order.", "The remaining notes are on the crystal's structure and ground state.", "r²SCAN binds trivalent Yb too weakly, by about 0.6 eV for each Yb atom beyond its usual error, and divalent YbCl₂ by 0.4, in our tests against measurement. It also puts Yb's filled 4f levels too high, which narrows the gap of a compound of divalent Yb or closes it.", "r²SCAN can give a metal moments that are too large, or that the real one lacks, and can choose the wrong order."], "caution": "Some of these results are doubtful; see the notes after them.", "structure": {"cell": {"a": 4.118, "c": 20.473}, "sites": [["Na", "3a", 0, 0, 0], ["Yb", "3b", 0, 0, 0.5], ["Se", "6c", 0, 0, 0.2427]], "relaxed_in": "r²SCAN", "starting_structure": "a measured one from the Crystallography Open Database"}, "values": {"plasma_frequency_eV": 1.43, "rms_fermi_velocity_1e5_m_per_s": 1.46, "resistivity_times_mean_free_path_1e-16_ohm_m2": 52.7, "lowest_plasma_frequency_eV": 0.37, "highest_plasma_frequency_eV": 1.74, "resistivity_times_mean_free_path_along_best_axis_1e-16_ohm_m2": 36.6, "resistivity_times_mean_free_path_along_worst_axis_1e-16_ohm_m2": 442}, "measured": ["The measured optical gap is about 1.9 eV, at an unstated temperature, by optical absorption, taken here to be of the form with space group R-3m (quoted by Jia et al., arXiv:2003.09859, 2020).", "A measured optical gap includes the effect of vibrations, which usually narrow it, by as much as 1 eV in the widest gaps. The exciton's binding lowers it too, and only some calculations include that. It can lie above a calculated one where the gap is indirect or forbidden, or where it is read from a Tauc plot, which depends on the kind of transition that is assumed."], "ground_state": {"method": "r²SCAN", "program": "dft", "energy_above_hull_meV_per_atom": 11, "magnetic_order": "antiferromagnetic"}, "notes_on_the_results": {"notes": ["A gap has been measured in this crystal, though the bands that are used here have none. So it may really be no metal, and the results hold only for the calculated state.", "The plasma frequency is 1.74 eV in the ab plane and 0.37 along c, with a root mean square of 1.43. On their own k-mesh, these sums have 0.92 states per eV and atom at the Fermi level.", "The resistivity times λ is 36.6 × 10⁻¹⁶ Ω m² in the ab plane and 442 along c, with a harmonic mean of 52.7.", "The remaining notes are on the crystal's structure and ground state.", "Learned potentials relaxed some other structures of this formula and put them higher, and DFT didn't calculate them, so one may still be lower.", "With an open 4f shell on Yb, the crystal may really have a gap: in our tests r²SCAN left none in NaYbS₂, to which HSE06 gave 2.2 eV."]}, "run_times": {"this_property": ["r²SCAN single point with band energies, 6 runs (8 atoms, 1,024 k-points, spin-polarised): from 1.9 min (bands at 320 k-points) to 2.4 min (bands at 395 k-points) on 16 vCPUs (AMD EPYC), summing to 13 min.", "BoltzTraP2, band interpolation and Boltzmann transport, 3 runs (8 atoms, 8 bands): from 3 s (121 irreducible k-points) to 5 s (791 irreducible k-points) on 4 vCPUs (AMD EPYC), summing to 12 s.", "Together these used 3.4 vCPU-hours."]}}